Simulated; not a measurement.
{"material": "amorphous Ge₇Te₅₄S₃₉", "family": "infrared chalcogenide glasses", "design": {"base": "Te", "second": "Ge", "second_percent": 7, "third": "S", "third_percent": 39, "fourth": null, "fourth_percent": 0}, "nominal_atomic_percent": {"Ge": 7.0, "S": 39.0, "Te": 54.0}, "method": "One cell of this glass. A learned potential (a NEP) made a melt of about 100 atoms at 1400 K. The DFT code then cooled it on r²SCAN+rVV10's own forces, from 1200 to 300 K at 14 K/ps under 0.3 GPa, at Γ, with large-core PAW datasets, a cutoff of 300 eV, a smearing of 0.15 eV, steps of 7 fs and a loose convergence of the electrons. It then relaxed the atoms and the volume at 0 K, with its usual datasets. One cell's values scatter about the glass's. The load was chosen to bring six trial glasses near their measured densities when a learned potential cooled them. So fast a quench leaves more disorder than a real glass has, and the composition may really crystallise or unmix. The DFT code calculated the cells in r²SCAN+rVV10 at Γ, without spin. A cell counts as relaxed if no force is over 0.15 eV/Å. A learned potential proposes how the ions follow a strain or a field, and directions in which it slides are pinned. That can leave one cell's modulus a fifth too high. The moduli are Voigt's averages, an upper bound. Neighbours are counted within 0.4 Å of the sum of their covalent radii but not across four-membered rings, and their means are over the atoms. The mean bond length averages each kind of bond's median. The formation energy is from the elements' crystals, in the same build and at the same cutoff but on their own k-meshes, with no correction. The electrons' responses are plain r²SCAN's. ε∞ and the Born charges are by perturbation theory, on a shifted 2×2×2 mesh. The spectrum is the DFT code's, of independent electrons on a 2×2×2 mesh, with the empty bands raised by HSE06's shift. Tauc's line is fitted where α is 100,000 to 400,000 per cm. The index is at 1550 nm, from that spectrum alone. The index leaves out the defects' absorption, below the Tauc gap or under 0.25 eV in r²SCAN. From that cut up to the foot of the range of Tauc's fit, or to 0.2 eV above the cut if that is higher, ε₂ is capped by a curve of Tauc's form, (1 − cut/E)², which is scaled to meet the spectrum there, so that ε₂ falls to zero with no step. That shape is a choice. The cut, and the share of ε₂ that the cap keeps, are the whole glass's. A nearly gapless cell's index can be a fifth from the others'. In plain r²SCAN this cell's gap is 0.35 eV at Γ, but 0.15 eV on the spectrum's mesh, so a gap at Γ overstates its band gap.", "check_against_measurements": "None of these values has been checked against measurements.", "atoms_in_the_cell": {"Ge": 7, "S": 39, "Te": 54}, "density_g_per_cm3": 4.491, "youngs_modulus_gpa": null, "mean_coordination": 2.24, "mean_bond_length_angstrom": 2.498, "formation_energy_ev_per_atom": 0.033, "refractive_index": 3.254, "tauc_gap_ev": 0.998, "bulk_modulus_gpa": null, "shear_modulus_gpa": null, "hse06_gap_between_levels_at_gamma_ev": 0.528, "failures": ["It gave no response to a field. Its gap in r²SCAN is under 0.25 eV, at Γ or on a 2×2×2 mesh, which is too narrow for a response to a field."], "structure_relaxed_by_dft": {"cubic_cell_side_angstrom": 14.733, "positions_angstrom": {"Ge": [[5.5, 7.982, 9.515], [9.051, 4.058, 7.315], [5.997, 4.998, 1.158], [2.753, 2.046, 5.191], [2.631, 6.891, 11.12], [6.504, 6.189, 6.75], [8.408, 7.383, 7.778]], "S": [[0.142, 9.059, 0.828], [0.053, 12.132, 1.08], [7.185, 11.553, 0.048], [7.229, 14.352, 6.107], [8.751, 13.488, 12.187], [3.326, 4.052, 6.056], [2.29, 12.898, 4.086], [9.985, 5.867, 8.244], [4.832, 7.076, 11.462], [14.488, 8.081, 12.216], [13.379, 1.546, 6.345], [5.965, 4.354, 3.229], [3.946, 2.0, 11.398], [1.008, 2.175, 3.811], [14.405, 1.951, 9.77], [5.029, 10.126, 9.242], [9.875, 3.781, 5.251], [9.497, 4.065, 11.879], [7.004, 10.888, 2.02], [12.445, 13.786, 11.488], [6.362, 9.224, 5.395], [0.375, 14.007, 1.646], [6.827, 4.031, 7.213], [0.046, 4.824, 7.695], [12.123, 3.779, 2.261], [7.712, 8.033, 9.806], [2.227, 0.714, 6.92], [1.584, 7.602, 13.0], [9.929, 8.87, 13.096], [9.456, 8.983, 6.594], [11.053, 8.134, 11.547], [9.81, 8.289, 2.308], [12.082, 12.672, 6.365], [9.61, 2.328, 8.609], [1.844, 4.827, 10.743], [1.967, 8.158, 9.445], [4.649, 6.813, 7.816], [4.639, 1.383, 4.192], [7.674, 3.922, 0.054]], "Te": [[0.915, 13.722, 5.784], [11.176, 10.584, 14.235], [1.419, 5.498, 5.847], [10.404, 0.411, 11.533], [4.442, 10.465, 4.707], [2.879, 10.26, 10.416], [6.377, 6.814, 4.225], [13.655, 14.052, 13.584], [1.813, 14.076, 10.644], [4.016, 12.784, 1.422], [12.605, 6.499, 14.452], [12.756, 11.036, 4.714], [4.31, 13.12, 11.36], [2.271, 2.964, 1.813], [11.225, 13.073, 1.897], [5.104, 13.863, 5.019], [2.263, 9.773, 6.26], [5.702, 2.82, 12.895], [7.847, 12.414, 10.192], [4.147, 8.383, 0.88], [10.777, 10.031, 9.945], [9.203, 10.47, 2.986], [1.198, 0.778, 12.92], [1.003, 10.381, 2.644], [12.977, 0.066, 2.916], [5.978, 14.19, 9.257], [5.822, 10.211, 13.315], [8.384, 1.575, 2.813], [13.433, 10.585, 9.358], [12.382, 8.94, 1.463], [9.04, 14.212, 4.432], [3.299, 11.44, 13.897], [13.755, 3.836, 13.221], [10.0, 6.117, 4.408], [8.04, 2.655, 10.46], [12.792, 3.802, 6.74], [13.308, 8.684, 6.145], [3.947, 4.584, 14.243], [14.529, 10.538, 11.85], [5.01, 0.363, 0.206], [2.922, 7.077, 3.003], [3.554, 3.572, 9.635], [12.652, 2.052, 0.588], [13.284, 0.281, 8.478], [6.754, 7.461, 0.933], [12.58, 3.209, 10.823], [1.136, 5.463, 1.616], [8.187, 11.045, 6.694], [10.621, 5.026, 0.778], [1.742, 11.85, 7.938], [10.152, 12.587, 8.037], [7.741, 0.196, 0.541], [12.775, 6.7, 4.3], [8.213, 5.682, 13.126]]}}, "notes_on_the_results": {"why_null": "Values of youngs_modulus_gpa, bulk_modulus_gpa and shear_modulus_gpa that aren't known to be sound are left out."}, "run_times": ["melt and quench on a learned NEP in LAMMPS, and an anneal on PET-MAD-S 1.6, of which only 4 hot melts are used here, 6 runs (100 atoms): 937 to 1,115 s each on 4 vCPUs (AMD EPYC).", "r²SCAN+rVV10 dynamics in the DFT code, for one of a quench's four stages, 16 runs (100 atoms): 235 to 479 s each on one H100.", "r²SCAN+rVV10 relaxation, 4 runs (100 atoms): 156 to 646 s each on 8 vCPUs (Intel Xeon).", "r²SCAN optical spectrum and HSE06 levels in the DFT code, 4 runs (100 atoms): 94 to 105 s each on 16 vCPUs (AMD EPYC).", "r²SCAN+rVV10 elastic constants in the DFT code, with the ions' moves proposed by the learned potential PET-MAD-S 1.6, 4 runs (100 atoms): 285 to 319 s each on 16 vCPUs (AMD EPYC, Intel Xeon).", "r²SCAN response to a field in the DFT code, 3 runs (100 atoms): 19 to 29 s each on one H100.", "r²SCAN+rVV10 force constants in the DFT code, along moves proposed by the learned potential PET-MAD-S 1.6, 3 runs (100 atoms): 149 to 206 s each on 16 vCPUs (AMD EPYC, Intel Xeon)."]}